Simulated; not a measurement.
{"formula": "La3Ni7Ag2", "space_group": "R-3m", "property": "plasma frequency and Fermi velocity", "method": {"name": "r²SCAN", "program": "The DFT code and BoltzTraP2 26.3.1", "known_error": "In our tests on 28 metals, its plasma frequencies missed the measured ones by 13% in the median and were mostly too high, most of all in the magnets Fe and FeSn, at 1.7 and 2.6 times the measured."}, "notes": ["BoltzTraP2 interpolated the bands from 826 irreducible k-points. The sums over the Fermi surface are at 300 K, without spin–orbit coupling. The plasma frequency is Drude's, unscreened. All electrons are taken to have one mean free path λ, which isn't calculated. Correlations that make electrons heavier are left out."], "values": {"plasma_frequency_eV": 2.64, "rms_fermi_velocity_1e5_m_per_s": 2.72, "resistivity_times_mean_free_path_1e-16_ohm_m2": 20.7, "lowest_plasma_frequency_eV": 2.22, "highest_plasma_frequency_eV": 3.33, "resistivity_times_mean_free_path_along_best_axis_1e-16_ohm_m2": 13.9, "resistivity_times_mean_free_path_along_worst_axis_1e-16_ohm_m2": 27.6}, "structure": {"cell": {"a": 5.197, "c": 25.299}, "sites": [["La", "3a", 0, 0, 0], ["La", "6c", 0, 0, 0.1381], ["Ni", "3b", 0, 0, 0.5], ["Ni", "18h", 0.1657, 0.8343, 0.42], ["Ag", "6c", 0, 0, 0.3329]], "relaxed_in": "r²SCAN", "starting_structure": "a calculated one from the Alexandria database"}, "ground_state": {"method": "r²SCAN", "program": "dft", "energy_above_hull_meV_per_atom": 80, "magnetic_order": "none"}, "notes_on_the_results": {"notes": ["The plasma frequency is 2.22 eV in the ab plane and 3.33 along c, with a root mean square of 2.64. On their own k-mesh, these sums have 0.60 states per eV and atom at the Fermi level.", "The resistivity times λ is 27.6 × 10⁻¹⁶ Ω m² in the ab plane and 13.9 along c, with a harmonic mean of 20.7."]}, "run_times": {"this_property": ["r²SCAN single point with band energies (12 atoms, 256 k-points, bands at 48 k-points): 31 s on 4 vCPUs (Intel Xeon).", "r²SCAN single point with band energies, 6 runs (12 atoms, 256 k-points): from 12 s (bands at 132 k-points) to 67 s (bands at 320 k-points) on 16 vCPUs, summing to 3.5 min.", "BoltzTraP2, band interpolation and Boltzmann transport, 4 runs (12 atoms, 11 bands): from 2 s (48 irreducible k-points) to 6 s (826 irreducible k-points) on 4 vCPUs (AMD EPYC), summing to 14 s.", "Together these used 58 vCPU-minutes."]}}